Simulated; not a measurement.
{"material": "C49-TiSi₂ on 3C-SiC(001)", "family": "contacts to silicon carbide", "design": {"semiconductor": "3C-SiC", "face": "(001)", "contact": "C49-TiSi2"}, "name": "C49-TiSi₂ on 3C-SiC(001)", "semiconductor": "3C-SiC", "semiconductor_face": "(001)", "contact": "C49-TiSi2", "contact_structure": "C49", "contact_space_group": "Cmcm", "spin": "none, so any magnetic order is left out", "terminating_element": null, "segregated_element": null, "method": "Periodic cells of alternating semiconductor and contact, each with two interfaces and its own orientation of the contact, which takes the strain. The learned potential PET-MAD chose each cell's endings and arrangement. Our DFT code then relaxed all but the semiconductor's middle in r²SCAN (PAW, 480 eV). A barrier joins r²SCAN's Fermi level to the bulk's HSE06 band edges through the electrostatic potential in that middle, with spin–orbit coupling in the valence edge. It and the interface energy are means of the cell's two interfaces. The interface energy is against the bulk semiconductor and the strained contact, whose strain energy is the learned potential's, at the chemical potentials given, and against the pure element for any added atoms. A relaxation has settled once its forces are under 0.12 eV/Å and the next step promises under 0.03 eV, or once they are under 0.35 eV/Å and two steps have gained under 0.03 eV.", "check_against_measurements": {"summary": "This method failed its comparison with measurements on such contacts. Against 8 published barriers of cleanly laid or reacted contacts on bare 6H-SiC, it was 0.39 eV off (root mean square), and 0.18 eV too high on average. Seven more, on oxygen-covered 3C-SiC, were 0.71 eV too low. Over all 15, the difference between two contacts was 0.51 eV off, which is worse than the 0.41 eV of predicting none, and had the right sign in only 12 of 23 pairs that differ by 0.2 eV or more. Most compounds, and interface energies, are unchecked. The calculated gaps are 0.11 to 0.14 eV under the measured ones in Hara's thesis (Kyoto University). So these values are this method's, and aren't known to be a real contact's.", "properties": {}}, "notes": ["every interface is clean and at 0 K; the search lets the outer 3 to 4 Å of each crystal mix, which for a reactive metal can take up most or all of the contact, as that may be only 11 Å thick", "the search is short and can miss the lowest arrangement, and the barriers have no image lowering or band bending", "the k-mesh is shifted to leave out the zone's centre, so states at a band's very edge aren't sampled; a negative barrier means that the Fermi level lies in the band, and its size is rough", "VASP supplied the band edges' small steps from the k-mesh to the true extrema, and the spin–orbit shift"], "electron_barrier_eV": 0.45, "hole_barrier_eV": 1.77, "hse06_band_gap_eV": 2.22, "interface_energy_J_per_m2": 2.3, "values_are": "means over the cells", "cells_without_a_result": 0, "barrier_standard_error_eV": 0.19, "barrier_standard_error_is": "from the 0.27 eV by which such a contact's cells usually scatter", "chemical_potentials_against_the_elements_eV": {"Si": -0.36, "C": -0.36, "Ti": -0.95}, "cells": [{"contact_face": "(010)", "contact_strains_percent": [-2.4, -3.5], "area_angstrom2": 47.4, "formula": "C50Si95Ti24", "electron_barrier_eV": 0.5, "hole_barrier_eV": 1.72, "interface_energy_J_per_m2": 2.25, "k_mesh": [4, 4, 1], "largest_force_eV_per_angstrom": 0.065, "relaxation_settled": true, "thickest_mixed_layer_angstrom": 0.0, "contact_atoms": 64, "contact_atoms_over_3.6_angstrom_from_the_semiconductors": 48, "structure_from_the_learned_potential": {"lattice_angstrom": [[3.079, 6.157, 0.0], [-6.157, 3.079, 0.0], [0.371, 0.805, 42.926]], "species": ["Ti", "Ti", "Ti", "Ti", "Si", "Si", "Si", "Si", "Si", "Si", "Si", "Ti", "Ti", "Ti", "Ti", "Si", "Si", "Si", "Si", "Si", "Si", "C", "C", "C", "C", "C", "Si", "Si", "Si", "Si", "Si", "C", "C", "C", "C", "C", "Si", "Si", "Si", "Si", "Si", "C", "C", "C", "C", "C", "Si", "Si", "Si", "Si", "Si", "C", "C", "C", "C", "C", "Si", "Si", "Si", "Si", "Si", "C", "C", "C", "C", "C", "Si", "Si", "Si", "Si", "Si", "C", "C", "C", "C", "C", "Si", "Si", "Si", "Si", "Si", "C", "C", "C", "C", "C", "Si", "Si", "Si", "Si", "Si", "C", "C", "C", "C", "C", "Si", "Si", "Si", "Si", "Si", "C", "C", "C", "C", "C", "Si", "Si", "Si", "Si", "Si", "C", "C", "C", "C", "C", "Si", "Si", "Si", "Si", "Si", "Si", "Ti", "Ti", "Ti", "Ti", "Si", "Si", "Si", "Si", "Si", "Si", "Si", "Ti", "Ti", "Ti", "Ti", "Si", "Si", "Si", "Si", "Si", "Si", "Si", "Si", "Ti", "Ti", "Ti", "Ti", "Si", "Si", "Si", "Si", "Si", "Si", "Si", "Si", "Ti", "Ti", "Ti", "Ti", "Si", "Si", "Si", "Si", "Si", "Si", "Si", "Si"], "cartesian_positions_angstrom": [[-2.427, 2.918, -15.529], [-0.938, 5.905, -15.519], [0.6, 1.278, -15.471], [2.194, 4.463, -15.469], [-3.258, 5.209, -14.8], [-0.102, 3.622, -14.782], [1.217, 6.805, -14.613], [-1.508, 8.16, -14.604], [2.926, 5.944, -13.297], [-1.699, 4.409, -13.193], [1.425, 2.886, -13.044], [-3.976, 3.648, -12.702], [-0.857, 2.069, -12.676], [0.572, 5.152, -12.656], [-2.441, 6.778, -12.562], [-0.053, 7.523, -11.976], [-1.27, 4.668, -10.489], [-4.89, 4.61, -10.428], [1.657, 4.612, -10.383], [-1.689, 7.692, -10.26], [-1.426, 1.537, -10.252], [-4.63, 6.136, -9.304], [-1.539, 3.147, -9.29], [-4.667, 3.104, -9.254], [-1.521, 6.122, -9.244], [1.574, 6.14, -9.217], [-3.087, 3.116, -8.211], [-3.087, 6.122, -8.192], [0.004, 3.103, -8.18], [0.016, 6.151, -8.165], [3.076, 6.16, -8.124], [-3.076, 1.56, -7.111], [-3.078, 7.672, -7.084], [-3.086, 4.616, -7.079], [-0.001, 1.56, -7.075], [0.005, 4.621, -7.07], [-1.534, 7.694, -6.0], [-1.544, 1.552, -5.995], [-1.541, 4.618, -5.99], [1.543, 4.614, -5.984], [-4.619, 4.623, -5.984], [-4.62, 3.076, -4.905], [1.54, 3.079, -4.894], [1.539, 6.163, -4.906], [-1.542, 3.082, -4.899], [-1.537, 6.159, -4.903], [0.0, 6.157, -3.81], [-3.079, 3.079, -3.81], [-3.079, 6.157, -3.81], [0.0, 0.0, -3.81], [0.0, 3.079, -3.81], [-3.079, 1.539, -2.721], [-3.079, 4.618, -2.721], [-3.079, 7.696, -2.721], [0.0, 1.539, -2.721], [0.0, 4.618, -2.721], [1.539, 4.618, -1.633], [-1.539, 1.539, -1.633], [-1.539, 4.618, -1.633], [-1.539, 7.696, -1.633], [-4.618, 4.618, -1.633], [1.539, 6.157, -0.544], [-1.539, 3.079, -0.544], [-1.539, 6.157, -0.544], [-4.618, 3.079, -0.544], [1.539, 3.079, -0.544], [-3.079, 6.157, 0.544], [0.0, 0.0, 0.544], [0.0, 3.079, 0.544], [0.0, 6.157, 0.544], [-3.079, 3.079, 0.544], [-3.079, 7.696, 1.633], [0.0, 1.539, 1.633], [0.0, 4.618, 1.633], [-3.079, 1.539, 1.633], [-3.079, 4.618, 1.633], [-1.539, 4.618, 2.721], [-1.539, 7.696, 2.721], [-4.618, 4.618, 2.721], [1.539, 4.618, 2.721], [-1.539, 1.539, 2.721], [-1.539, 6.157, 3.81], [-4.618, 3.079, 3.81], [1.539, 3.079, 3.81], [1.539, 6.157, 3.81], [-1.539, 3.079, 3.81], [0.001, 3.076, 4.897], [-0.0, 6.159, 4.898], [-3.078, 3.079, 4.901], [-3.078, 6.154, 4.902], [0.001, -0.005, 4.899], [0.002, 4.617, 5.981], [-0.002, 1.534, 5.987], [-3.078, 1.542, 5.993], [-3.074, 7.691, 5.995], [-3.082, 4.616, 5.997], [1.537, 4.612, 7.073], [-1.532, 4.617, 7.074], [-1.537, 1.534, 7.079], [-4.628, 4.61, 7.084], [-1.534, 7.698, 7.09], [-1.538, 3.08, 8.16], [1.546, 6.145, 8.166], [1.521, 3.072, 8.165], [-1.512, 6.153, 8.172], [-4.635, 3.08, 8.2], [-3.078, 6.149, 9.214], [-3.067, 3.09, 9.255], [-0.021, 3.076, 9.271], [0.04, 6.142, 9.278], [3.046, 6.143, 9.299], [-3.055, 4.647, 10.311], [-3.038, 1.551, 10.329], [-3.1, 7.644, 10.342], [-0.065, 1.531, 10.38], [0.027, 4.6, 10.393], [-1.529, 7.534, 11.342], [-4.613, 4.71, 11.343], [-1.524, 4.754, 11.476], [1.554, 4.347, 11.518], [-1.592, 1.803, 11.573], [-4.421, 3.005, 13.062], [-0.603, 6.75, 13.638], [-2.049, 3.622, 13.73], [1.023, 2.193, 13.774], [2.533, 5.217, 13.791], [0.222, 4.471, 14.104], [-1.312, 1.343, 14.287], [-2.851, 5.973, 14.365], [-3.007, 2.198, 15.671], [-5.793, 3.604, 15.734], [-1.258, 5.185, 15.894], [1.714, 3.714, 15.902], [-0.574, 2.849, 16.554], [1.012, 6.046, 16.566], [-3.6, 4.482, 16.592], [-2.093, 7.48, 16.596], [0.992, 2.137, 18.545], [-2.078, 3.673, 18.546], [2.535, 5.222, 18.549], [-0.539, 6.757, 18.554], [0.229, 4.447, 18.546], [-2.852, 5.986, 18.583], [-1.313, 1.369, 18.561], [-4.388, 2.907, 18.561], [1.759, 3.678, 20.557], [-1.308, 5.21, 20.561], [0.229, 0.596, 20.564], [-2.854, 2.138, 20.569], [-0.546, 2.904, 21.199], [-3.621, 4.448, 21.192], [0.995, 5.988, 21.193], [-2.083, 7.52, 21.192], [0.996, 2.134, 22.815], [-2.082, 3.681, 22.819], [2.538, 5.219, 22.81], [-0.544, 6.752, 22.818], [-1.314, 1.368, 23.44], [-4.39, 2.905, 23.439], [0.236, 4.442, 23.444], [-2.859, 5.99, 23.444], [0.229, 0.599, 25.446], [-2.849, 2.14, 25.44], [1.768, 3.68, 25.463], [-1.31, 5.218, 25.417], [-0.538, 2.904, 25.458], [-3.624, 4.448, 25.458], [1.002, 5.988, 25.456], [-2.08, 7.53, 25.457]]}, "structure_relaxed_in_r2scan": {"lattice_angstrom": [[3.079, 6.157, 0.0], [-6.157, 3.079, 0.0], [0.375, 0.853, 42.908]], "species": ["Ti", "Ti", "Ti", "Ti", "Si", "Si", "Si", "Si", "Si", "Si", "Si", "Ti", "Ti", "Ti", "Ti", "Si", "Si", "Si", "Si", "Si", "Si", "C", "C", "C", "C", "C", "Si", "Si", "Si", "Si", "Si", "C", "C", "C", "C", "C", "Si", "Si", "Si", "Si", "Si", "C", "C", "C", "C", "C", "Si", "Si", "Si", "Si", "Si", "C", "C", "C", "C", "C", "Si", "Si", "Si", "Si", "Si", "C", "C", "C", "C", "C", "Si", "Si", "Si", "Si", "Si", "C", "C", "C", "C", "C", "Si", "Si", "Si", "Si", "Si", "C", "C", "C", "C", "C", "Si", "Si", "Si", "Si", "Si", "C", "C", "C", "C", "C", "Si", "Si", "Si", "Si", "Si", "C", "C", "C", "C", "C", "Si", "Si", "Si", "Si", "Si", "C", "C", "C", "C", "C", "Si", "Si", "Si", "Si", "Si", "Si", "Ti", "Ti", "Ti", "Ti", "Si", "Si", "Si", "Si", "Si", "Si", "Si", "Ti", "Ti", "Ti", "Ti", "Si", "Si", "Si", "Si", "Si", "Si", "Si", "Si", "Ti", "Ti", "Ti", "Ti", "Si", "Si", "Si", "Si", "Si", "Si", "Si", "Si", "Ti", "Ti", "Ti", "Ti", "Si", "Si", "Si", "Si", "Si", "Si", "Si", "Si"], "cartesian_positions_angstrom": [[-2.438, 2.882, -15.485], [-0.932, 5.868, -15.485], [0.601, 1.229, -15.415], [2.198, 4.421, -15.407], [-3.238, 5.162, -14.819], [-0.122, 3.586, -14.812], [1.212, 6.772, -14.548], [-1.502, 8.112, -14.532], [2.93, 5.902, -13.248], [-1.695, 4.361, -13.208], [1.42, 2.838, -13.174], [-3.954, 3.604, -12.631], [-0.847, 2.037, -12.64], [0.558, 5.106, -12.644], [-2.455, 6.716, -12.547], [-0.059, 7.465, -12.022], [-1.305, 4.66, -10.483], [-4.851, 4.626, -10.42], [1.666, 4.619, -10.381], [-1.721, 7.69, -10.259], [-1.42, 1.546, -10.243], [-4.626, 6.146, -9.296], [-1.543, 3.144, -9.28], [-4.669, 3.109, -9.247], [-1.519, 6.125, -9.244], [1.577, 6.143, -9.212], [-3.089, 3.116, -8.203], [-3.083, 6.121, -8.186], [0.003, 3.104, -8.173], [0.016, 6.151, -8.161], [3.076, 6.162, -8.112], [-3.076, 1.558, -7.107], [-3.079, 7.673, -7.079], [-3.088, 4.616, -7.073], [-0.002, 1.563, -7.068], [0.007, 4.621, -7.067], [-1.535, 7.694, -5.999], [-1.545, 1.553, -5.992], [-1.541, 4.619, -5.99], [1.543, 4.614, -5.982], [-4.62, 4.625, -5.982], [-4.62, 3.077, -4.904], [1.54, 3.08, -4.891], [1.539, 6.162, -4.904], [-1.542, 3.083, -4.897], [-1.536, 6.159, -4.902], [0.0, 6.157, -3.81], [-3.079, 3.079, -3.81], [-3.079, 6.157, -3.81], [0.0, 0.0, -3.81], [0.0, 3.079, -3.81], [-3.079, 1.539, -2.721], [-3.079, 4.618, -2.721], [-3.079, 7.696, -2.721], [0.0, 1.539, -2.721], [0.0, 4.618, -2.721], [1.539, 4.618, -1.633], [-1.539, 1.539, -1.633], [-1.539, 4.618, -1.633], [-1.539, 7.696, -1.633], [-4.618, 4.618, -1.633], [1.539, 6.157, -0.544], [-1.539, 3.079, -0.544], [-1.539, 6.157, -0.544], [-4.618, 3.079, -0.544], [1.539, 3.079, -0.544], [-3.079, 6.157, 0.544], [0.0, 0.0, 0.544], [0.0, 3.079, 0.544], [0.0, 6.157, 0.544], [-3.079, 3.079, 0.544], [-3.079, 7.696, 1.633], [0.0, 1.539, 1.633], [0.0, 4.618, 1.633], [-3.079, 1.539, 1.633], [-3.079, 4.618, 1.633], [-1.539, 4.618, 2.721], [-1.539, 7.696, 2.721], [-4.618, 4.618, 2.721], [1.539, 4.618, 2.721], [-1.539, 1.539, 2.721], [-1.539, 6.157, 3.81], [-4.618, 3.079, 3.81], [1.539, 3.079, 3.81], [1.539, 6.157, 3.81], [-1.539, 3.079, 3.81], [-0.001, 3.076, 4.896], [-0.001, 6.159, 4.898], [-3.079, 3.079, 4.901], [-3.079, 6.155, 4.901], [-0.0, -0.004, 4.9], [-0.002, 4.617, 5.979], [-0.005, 1.535, 5.986], [-3.081, 1.541, 5.993], [-3.077, 7.691, 5.994], [-3.084, 4.616, 5.995], [1.532, 4.611, 7.071], [-1.535, 4.619, 7.072], [-1.54, 1.535, 7.079], [-4.633, 4.611, 7.083], [-1.538, 7.697, 7.091], [-1.541, 3.085, 8.156], [1.542, 6.142, 8.159], [1.515, 3.073, 8.161], [-1.519, 6.151, 8.171], [-4.639, 3.08, 8.196], [-3.086, 6.149, 9.21], [-3.072, 3.091, 9.246], [-0.027, 3.075, 9.265], [0.038, 6.15, 9.27], [3.038, 6.142, 9.293], [-3.071, 4.646, 10.312], [-3.043, 1.554, 10.317], [-3.105, 7.642, 10.343], [-0.074, 1.53, 10.372], [0.015, 4.607, 10.386], [-1.518, 7.521, 11.342], [-4.638, 4.705, 11.343], [-1.536, 4.747, 11.466], [1.535, 4.392, 11.515], [-1.597, 1.77, 11.572], [-4.384, 2.999, 13.115], [-0.581, 6.767, 13.646], [-2.027, 3.637, 13.722], [1.054, 2.212, 13.754], [2.561, 5.236, 13.742], [0.246, 4.48, 14.197], [-1.286, 1.368, 14.286], [-2.828, 5.985, 14.347], [-2.994, 2.218, 15.644], [-5.773, 3.62, 15.702], [-1.252, 5.2, 15.872], [1.744, 3.724, 15.885], [-0.547, 2.859, 16.526], [1.028, 6.066, 16.534], [-3.578, 4.5, 16.567], [-2.087, 7.491, 16.563], [1.004, 2.146, 18.545], [-2.066, 3.683, 18.542], [2.546, 5.236, 18.542], [-0.527, 6.768, 18.546], [0.24, 4.46, 18.531], [-2.842, 5.997, 18.567], [-1.305, 1.38, 18.558], [-4.376, 2.918, 18.552], [1.772, 3.689, 20.57], [-1.302, 5.223, 20.573], [0.239, 0.608, 20.581], [-2.845, 2.148, 20.587], [-0.534, 2.917, 21.216], [-3.611, 4.459, 21.212], [1.005, 5.996, 21.214], [-2.075, 7.532, 21.212], [1.004, 2.145, 22.8], [-2.075, 3.687, 22.806], [2.543, 5.224, 22.8], [-0.538, 6.759, 22.804], [-1.305, 1.376, 23.429], [-4.386, 2.914, 23.425], [0.239, 4.451, 23.441], [-2.851, 5.996, 23.437], [0.234, 0.603, 25.464], [-2.846, 2.144, 25.462], [1.771, 3.683, 25.475], [-1.305, 5.223, 25.433], [-0.532, 2.906, 25.465], [-3.624, 4.452, 25.462], [1.01, 5.994, 25.466], [-2.08, 7.537, 25.464]]}}, {"contact_face": "(110)", "contact_strains_percent": [-1.4, -3.5], "area_angstrom2": 47.4, "formula": "C51Si84Ti16", "electron_barrier_eV": 0.4, "hole_barrier_eV": 1.82, "interface_energy_J_per_m2": 2.35, "rough_electron_barriers_at_the_semiconductors_upper_and_lower_faces_from_the_field_in_its_middle_eV": [0.45, 0.34], "k_mesh": [4, 4, 1], "largest_force_eV_per_angstrom": 0.107, "relaxation_settled": true, "thickest_mixed_layer_angstrom": 0.0, "contact_atoms": 44, "contact_atoms_over_3.6_angstrom_from_the_semiconductors": 27, "structure_from_the_learned_potential": {"lattice_angstrom": [[3.079, 6.157, 0.0], [-6.157, 3.079, 0.0], [-2.211, 0.858, 37.383]], "species": ["Si", "Si", "Si", "Si", "Si", "Si", "Ti", "Ti", "Ti", "Ti", "Si", "Si", "C", "Si", "Si", "Si", "Si", "Si", "C", "C", "C", "C", "C", "Si", "Si", "Si", "Si", "Si", "C", "C", "C", "C", "C", "Si", "Si", "Si", "Si", "Si", "C", "C", "C", "C", "C", "Si", "Si", "Si", "Si", "Si", "C", "C", "C", "C", "C", "Si", "Si", "Si", "Si", "Si", "C", "C", "C", "C", "C", "Si", "Si", "Si", "Si", "Si", "C", "C", "C", "C", "C", "Si", "Si", "Si", "Si", "Si", "C", "C", "C", "C", "C", "Si", "Si", "Si", "Si", "Si", "C", "C", "C", "C", "C", "Si", "Si", "Si", "Si", "Si", "C", "C", "C", "C", "C", "Si", "Si", "Si", "Si", "Si", "C", "C", "C", "C", "C", "Si", "Si", "Si", "Si", "Si", "Si", "Si", "Si", "Ti", "Ti", "Ti", "Ti", "Si", "Si", "Si", "Si", "Si", "Si", "Si", "Si", "Ti", "Ti", "Ti", "Ti", "Si", "Si", "Si", "Si", "Si", "Si", "Si", "Si", "Ti", "Ti", "Ti", "Ti", "Si", "Si"], "cartesian_positions_angstrom": [[1.681, 5.258, -17.027], [-1.389, 6.8, -16.918], [-3.629, 6.162, -16.549], [-0.524, 4.619, -16.504], [-3.207, 3.17, -15.902], [-0.088, 1.687, -15.884], [-2.662, 8.463, -15.353], [0.654, 6.832, -15.338], [-2.081, 5.401, -14.735], [1.091, 3.734, -14.637], [-1.42, 2.96, -14.224], [-4.464, 4.191, -14.189], [1.652, 5.799, -13.768], [0.022, 6.085, -12.713], [-3.248, 6.2, -12.56], [2.988, 6.13, -12.554], [-3.008, 3.151, -12.496], [0.192, 3.08, -12.413], [-0.006, 7.674, -11.531], [-0.003, 1.502, -11.441], [-3.054, 7.715, -11.434], [-0.019, 4.655, -11.424], [-3.082, 4.658, -11.393], [-1.56, 1.536, -10.376], [-1.52, 7.688, -10.374], [1.54, 4.643, -10.345], [-1.54, 4.649, -10.335], [-4.619, 4.604, -10.328], [-1.545, 3.081, -9.282], [1.533, 3.087, -9.268], [-4.611, 3.063, -9.262], [1.534, 6.174, -9.26], [-1.533, 6.177, -9.25], [-0.006, 3.081, -8.176], [-3.08, 6.166, -8.17], [-6.156, 3.081, -8.171], [-3.076, 3.077, -8.17], [0.0, 6.165, -8.161], [-3.077, 4.621, -7.087], [0.001, 1.543, -7.085], [-0.003, 4.619, -7.083], [-3.083, 7.702, -7.08], [-3.076, 1.545, -7.075], [-4.616, 4.62, -5.992], [-1.54, 4.62, -5.99], [1.537, 4.619, -5.988], [-1.54, 7.7, -5.988], [-1.537, 1.541, -5.987], [-4.618, 3.082, -4.902], [1.539, 3.079, -4.902], [1.539, 6.158, -4.901], [-1.539, 3.08, -4.901], [-1.54, 6.159, -4.902], [0.0, 6.157, -3.81], [-3.079, 3.079, -3.81], [-3.079, 6.157, -3.81], [0.0, 0.0, -3.81], [0.0, 3.079, -3.81], [-3.079, 1.539, -2.721], [-3.079, 4.618, -2.721], [-3.079, 7.696, -2.721], [0.0, 1.539, -2.721], [0.0, 4.618, -2.721], [1.539, 4.618, -1.633], [-1.539, 1.539, -1.633], [-1.539, 4.618, -1.633], [-1.539, 7.696, -1.633], [-4.618, 4.618, -1.633], [1.539, 6.157, -0.544], [-1.539, 3.079, -0.544], [-1.539, 6.157, -0.544], [-4.618, 3.079, -0.544], [1.539, 3.079, -0.544], [-3.079, 6.157, 0.544], [0.0, 0.0, 0.544], [0.0, 3.079, 0.544], [0.0, 6.157, 0.544], [-3.079, 3.079, 0.544], [-3.079, 7.696, 1.633], [0.0, 1.539, 1.633], [0.0, 4.618, 1.633], [-3.079, 1.539, 1.633], [-3.079, 4.618, 1.633], [-1.539, 4.618, 2.721], [-1.539, 7.696, 2.721], [-4.618, 4.618, 2.721], [1.539, 4.618, 2.721], [-1.539, 1.539, 2.721], [-1.539, 6.157, 3.81], [-4.618, 3.079, 3.81], [1.539, 3.079, 3.81], [1.539, 6.157, 3.81], [-1.539, 3.079, 3.81], [0.002, 3.066, 4.902], [-0.001, 6.159, 4.902], [-3.083, 3.071, 4.89], [-3.076, 6.158, 4.895], [0.003, 0.004, 4.9], [-3.107, 4.607, 5.967], [0.005, 4.609, 5.98], [-3.041, 7.706, 5.992], [-3.081, 1.544, 6.005], [-0.012, 1.529, 6.02], [-1.572, 4.605, 7.028], [1.576, 4.605, 7.038], [-4.618, 4.591, 7.1], [-1.563, 1.553, 7.115], [-1.513, 7.71, 7.128], [-4.574, 6.151, 8.124], [-1.55, 6.134, 8.124], [1.55, 6.13, 8.154], [-1.601, 3.115, 8.171], [-4.588, 3.082, 8.3], [0.021, 3.379, 9.09], [-0.002, 5.778, 9.128], [-3.055, 5.958, 9.224], [3.043, 6.158, 9.297], [-3.021, 3.341, 9.49], [-0.647, 1.815, 10.635], [-3.486, 7.648, 11.052], [-0.468, 6.316, 11.283], [-2.852, 5.207, 11.646], [0.267, 3.869, 11.69], [-2.48, 2.282, 12.301], [-5.539, 3.765, 12.44], [-1.825, 7.472, 12.805], [1.332, 5.937, 12.82], [-4.406, 6.03, 13.49], [-1.322, 4.51, 13.498], [-3.555, 3.871, 13.939], [-0.5, 2.345, 13.941], [-0.03, 7.094, 14.56], [-3.118, 8.626, 14.604], [0.651, 4.621, 15.08], [-2.418, 6.158, 15.076], [-2.071, 3.022, 15.817], [-5.147, 4.56, 15.802], [1.695, 6.716, 16.307], [-1.375, 8.25, 16.308], [-0.931, 5.301, 16.962], [-4.007, 6.839, 16.953], [-0.077, 3.146, 17.394], [-3.166, 4.687, 17.392], [-2.719, 1.722, 18.041], [-5.791, 3.274, 18.035], [1.069, 5.413, 18.543], [-2.039, 6.971, 18.546], [-1.675, 3.82, 19.266], [-4.74, 5.35, 19.286], [-0.986, 1.346, 19.77], [-4.052, 2.883, 19.773]]}, "structure_relaxed_in_r2scan": {"lattice_angstrom": [[3.079, 6.157, 0.0], [-6.157, 3.079, 0.0], [-2.229, 0.926, 37.442]], "species": ["Si", "Si", "Si", "Si", "Si", "Si", "Ti", "Ti", "Ti", "Ti", "Si", "Si", "C", "Si", "Si", "Si", "Si", "Si", "C", "C", "C", "C", "C", "Si", "Si", "Si", "Si", "Si", "C", "C", "C", "C", "C", "Si", "Si", "Si", "Si", "Si", "C", "C", "C", "C", "C", "Si", "Si", "Si", "Si", "Si", "C", "C", "C", "C", "C", "Si", "Si", "Si", "Si", "Si", "C", "C", "C", "C", "C", "Si", "Si", "Si", "Si", "Si", "C", "C", "C", "C", "C", "Si", "Si", "Si", "Si", "Si", "C", "C", "C", "C", "C", "Si", "Si", "Si", "Si", "Si", "C", "C", "C", "C", "C", "Si", "Si", "Si", "Si", "Si", "C", "C", "C", "C", "C", "Si", "Si", "Si", "Si", "Si", "C", "C", "C", "C", "C", "Si", "Si", "Si", "Si", "Si", "Si", "Si", "Si", "Ti", "Ti", "Ti", "Ti", "Si", "Si", "Si", "Si", "Si", "Si", "Si", "Si", "Ti", "Ti", "Ti", "Ti", "Si", "Si", "Si", "Si", "Si", "Si", "Si", "Si", "Ti", "Ti", "Ti", "Ti", "Si", "Si"], "cartesian_positions_angstrom": [[1.702, 5.2, -17.026], [-1.356, 6.766, -16.921], [-3.596, 6.113, -16.554], [-0.506, 4.581, -16.519], [-3.181, 3.13, -15.885], [-0.066, 1.652, -15.896], [-2.595, 8.438, -15.398], [0.685, 6.783, -15.338], [-2.093, 5.334, -14.687], [1.121, 3.708, -14.636], [-1.365, 2.915, -14.227], [-4.481, 4.172, -14.187], [1.602, 5.775, -13.736], [-0.02, 6.094, -12.698], [-3.254, 6.205, -12.533], [2.977, 6.129, -12.564], [-3.007, 3.158, -12.507], [0.23, 3.095, -12.393], [-0.009, 7.686, -11.525], [-0.005, 1.503, -11.434], [-3.057, 7.727, -11.429], [-0.027, 4.66, -11.409], [-3.088, 4.656, -11.383], [-1.562, 1.544, -10.372], [-1.525, 7.696, -10.37], [1.535, 4.654, -10.342], [-1.545, 4.653, -10.327], [-4.623, 4.597, -10.319], [-1.549, 3.083, -9.271], [1.53, 3.09, -9.268], [-4.614, 3.065, -9.247], [1.53, 6.18, -9.254], [-1.537, 6.181, -9.246], [-0.008, 3.085, -8.176], [-3.083, 6.17, -8.171], [-6.16, 3.083, -8.168], [-3.078, 3.08, -8.165], [-0.004, 6.17, -8.16], [-3.079, 4.625, -7.083], [0.0, 1.546, -7.082], [-0.005, 4.622, -7.08], [-3.087, 7.703, -7.076], [-3.077, 1.546, -7.07], [-4.618, 4.622, -5.991], [-1.542, 4.622, -5.99], [1.534, 4.621, -5.989], [-1.542, 7.701, -5.988], [-1.538, 1.543, -5.986], [-4.619, 3.082, -4.9], [1.539, 3.081, -4.899], [1.539, 6.159, -4.898], [-1.539, 3.082, -4.899], [-1.54, 6.16, -4.899], [0.0, 6.157, -3.81], [-3.079, 3.079, -3.81], [-3.079, 6.157, -3.81], [0.0, 0.0, -3.81], [0.0, 3.079, -3.81], [-3.079, 1.539, -2.721], [-3.079, 4.618, -2.721], [-3.079, 7.696, -2.721], [0.0, 1.539, -2.721], [0.0, 4.618, -2.721], [1.539, 4.618, -1.633], [-1.539, 1.539, -1.633], [-1.539, 4.618, -1.633], [-1.539, 7.696, -1.633], [-4.618, 4.618, -1.633], [1.539, 6.157, -0.544], [-1.539, 3.079, -0.544], [-1.539, 6.157, -0.544], [-4.618, 3.079, -0.544], [1.539, 3.079, -0.544], [-3.079, 6.157, 0.544], [0.0, 0.0, 0.544], [0.0, 3.079, 0.544], [0.0, 6.157, 0.544], [-3.079, 3.079, 0.544], [-3.079, 7.696, 1.633], [0.0, 1.539, 1.633], [0.0, 4.618, 1.633], [-3.079, 1.539, 1.633], [-3.079, 4.618, 1.633], [-1.539, 4.618, 2.721], [-1.539, 7.696, 2.721], [-4.618, 4.618, 2.721], [1.539, 4.618, 2.721], [-1.539, 1.539, 2.721], [-1.539, 6.157, 3.81], [-4.618, 3.079, 3.81], [1.539, 3.079, 3.81], [1.539, 6.157, 3.81], [-1.539, 3.079, 3.81], [0.001, 3.067, 4.9], [-0.002, 6.158, 4.903], [-3.084, 3.07, 4.893], [-3.077, 6.157, 4.895], [0.003, 0.003, 4.903], [-3.107, 4.605, 5.959], [0.004, 4.606, 5.972], [-3.04, 7.703, 5.984], [-3.085, 1.542, 5.999], [-0.014, 1.532, 6.012], [-1.572, 4.602, 7.016], [1.577, 4.601, 7.026], [-4.622, 4.589, 7.092], [-1.57, 1.546, 7.108], [-1.516, 7.707, 7.13], [-4.568, 6.148, 8.112], [-1.543, 6.122, 8.117], [1.535, 6.118, 8.133], [-1.598, 3.112, 8.148], [-4.596, 3.083, 8.292], [0.023, 3.358, 9.09], [-0.009, 5.758, 9.137], [-3.046, 5.944, 9.215], [3.029, 6.153, 9.287], [-3.026, 3.344, 9.483], [-0.646, 1.794, 10.639], [-3.523, 7.648, 11.035], [-0.427, 6.346, 11.271], [-2.868, 5.249, 11.646], [0.26, 3.863, 11.718], [-2.462, 2.29, 12.341], [-5.509, 3.796, 12.476], [-1.83, 7.477, 12.78], [1.36, 5.937, 12.799], [-4.396, 6.046, 13.512], [-1.327, 4.52, 13.505], [-3.545, 3.884, 13.954], [-0.486, 2.367, 13.978], [-0.022, 7.118, 14.559], [-3.114, 8.653, 14.602], [0.653, 4.631, 15.108], [-2.424, 6.164, 15.104], [-2.055, 3.059, 15.834], [-5.13, 4.593, 15.82], [1.692, 6.719, 16.328], [-1.369, 8.262, 16.319], [-0.925, 5.312, 16.991], [-4.004, 6.857, 16.986], [-0.073, 3.158, 17.424], [-3.158, 4.705, 17.422], [-2.702, 1.757, 18.064], [-5.785, 3.297, 18.073], [1.069, 5.425, 18.591], [-2.031, 6.977, 18.587], [-1.651, 3.858, 19.287], [-4.727, 5.394, 19.321], [-0.984, 1.364, 19.819], [-4.05, 2.896, 19.815]]}}], "notes_on_the_results": {"notes": ["the chemical potentials given are in the middle of the range that the two crystals allow; the search could add or remove atoms at those, as if from a reservoir, and the interface energy includes what that gained; had the two crystals been their only source, with pure elements left over, the same cells would give about 2.4 J/m², or less if those elements reacted in turn"]}, "run_times": ["structure search with the learned potential PET-MAD, 2 runs (151 to 169 atoms): 896 to 948 s each on 16 vCPUs (AMD EPYC).", "r²SCAN relaxation in our DFT code, 2 runs (151 to 169 atoms): 64 to 238 s each on 16 vCPUs (AMD EPYC, Intel Xeon).", "r²SCAN single point in our DFT code (169 atoms): 300 s on 16 vCPUs (AMD EPYC).", "r²SCAN single point in our DFT code (151 atoms): 78 s on 16 vCPUs (AMD EPYC)."]}